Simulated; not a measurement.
{"formula": "ZnSe", "space_group": "R3m", "property": "effective masses", "method": {"name": "r²SCAN without spin–orbit coupling or phonons, as the bare bands' conductivity masses, averaged over each edge's carriers at 300 K", "program": "The DFT code and BoltzTraP2 26.3.1", "known_error": "In our tests against HSE06 with spin–orbit coupling, r²SCAN's mean masses were 8% off for the electrons of 12 semiconductors and 13% off for the holes of nine, which were mostly too light."}, "notes": ["A carrier's mass is the harmonic mean over directions.", "The distance to the next band is the least at one k-point, among the states within 0.1 eV of the edge.", "Spin–orbit coupling splits a degenerate valence top, and can make the holes' density-of-states mass lighter.", "The remaining notes are on the crystal's structure and ground state.", "The gap in r²SCAN is typically 20 to 30% too narrow, by our tests."], "values": {"electron_mass_mₑ": 0.13, "electron_masses_by_direction_mₑ": {"in the ab plane": 0.14, "along c": 0.13}, "electron_density_of_states_mass_mₑ": 0.13, "effective_density_of_conduction_states_at_300_K_per_cm3": 1.2e+18, "conduction_bottom_at": "Γ", "distance_to_the_next_conduction_band_eV": 0.9, "hole_mass_mₑ": 0.96, "hole_masses_by_direction_mₑ": {"in the ab plane": 0.87, "along c": 1.2}, "hole_density_of_states_mass_mₑ": 1.6, "effective_density_of_valence_states_at_300_K_per_cm3": 5.1e+19, "valence_top_at": "Γ", "distance_to_the_next_valence_band_eV": 0.0}, "measured": ["Measured on ZnSe (cubic, F-43m): electron mass 0.17 m_e.", "Measured on ZnSe (F-43m): electron mass 0.13 m_e.", "Measured on ZnSe (F-43m): electron mass 0.16 m_e (298 K, density-of-states).", "Measured on ZnSe (F-43m): electron mass 0.14 m_e (298 K).", "Measured on ZnSe (zincblende, F-43m): electron mass 0.14 m_e.", "Measured on ZnSe (phase not stated): electron mass 0.16 m_e (4.2 K, photoluminescence).", "Measured on ZnSe (F-43m): electron mass 0.16 m_e (zone-centre band edge, estimated for 0 K).", "Measured on ZnSe (F-43m): hole mass 0.6 m_e (density-of-states).", "Measured on ZnSe (zincblende, F-43m): hole mass 0.6 m_e (300 K).", "Measured on ZnSe (phase not stated): hole mass 0.6 m_e (300 K, zincblende and wurtzite not distinguished)."], "structure": {"cell": {"a": 4.004, "c": 58.965}, "sites": [["Zn", "3a", 0, 0, 0], ["Zn", "3a", 0, 0, 0.1112], ["Zn", "3a", 0, 0, 0.2224], ["Zn", "3a", 0, 0, 0.3889], ["Zn", "3a", 0, 0, 0.6112], ["Zn", "3a", 0, 0, 0.8334], ["Se", "3a", 0, 0, 0.0416], ["Se", "3a", 0, 0, 0.1528], ["Se", "3a", 0, 0, 0.264], ["Se", "3a", 0, 0, 0.4306], ["Se", "3a", 0, 0, 0.6528], ["Se", "3a", 0, 0, 0.8751]], "relaxed_in": "r²SCAN", "starting_structure": "a calculated one from the Alexandria database"}, "ground_state": {"method": "r²SCAN", "program": "dft", "energy_above_hull_meV_per_atom": 0, "magnetic_order": "none"}, "notes_on_the_results": {"notes": ["Two bands meet at the valence top."]}, "run_times": {"this_property": ["r²SCAN single point with band energies, 2 runs (12 atoms, 49 k-points): 23 s (bands at 28 k-points) and 38 s (bands at 61 k-points) on 4 vCPUs (AMD EPYC).", "r²SCAN single point with band energies, 4 runs (12 atoms, 49 k-points): from 15 s (bands at 112 k-points) to 30 s (bands at 320 k-points) on 16 vCPUs (AMD EPYC), summing to 89 s.", "BoltzTraP2, band interpolation and Boltzmann transport (12 atoms, 9 bands, 297 irreducible k-points): 14 s on 4 vCPUs (AMD EPYC).", "Together these used 29 vCPU-minutes."]}}